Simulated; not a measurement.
{"formula": "In5ICl4", "space_group": "C2/m", "property": "relaxed structure and formation energy", "method": {"name": "r²SCAN+rVV10", "program": "dft"}, "notes": ["The values with spin–orbit coupling rest on a further run, with no atom moved. All the others leave it out.", "The hull is built from a list of measured and predicted phases of these elements, in the same method. Most of those were relaxed by a learned potential and then loosely by DFT, which in a few left the potential's cell as it was.", "A label such as In1 counts that element's sites, in the structure's order.", "The formation energy is relative to fcc In, solid I₂ and Cl₂ molecules.", "Our list of phases has no other structure of this formula, so none was compared."], "caution": "Some of these results are doubtful; see the notes after them.", "structure": {"cell": {"a": 13.623, "b": 4.485, "c": 11.074, "beta": 115.56}, "sites": [["In", "2a", 0, 0, 0], ["In", "4i", 0.199, 0, 0.8538], ["In", "4i", 0.351, 0, 0.5771], ["I", "2c", 0, 0, 0.5], ["Cl", "4i", 0.222, 0, 0.2512], ["Cl", "4i", 0.4688, 0, 0.1753]], "relaxed_in": "r²SCAN+rVV10", "before_relaxation": {"source": "a calculated one from the Alexandria database", "space_group": "C2/m", "cell": {"a": 15.116, "b": 4.603, "c": 11.431, "beta": 119.06}, "sites": [["In", "2a", 0, 0, 0], ["In", "4i", 0.1999, 0, 0.8194], ["In", "4i", 0.3789, 0, 0.6057], ["I", "2c", 0, 0, 0.5], ["Cl", "4i", 0.2073, 0, 0.2726], ["Cl", "4i", 0.4303, 0, 0.1353]]}}, "values": {"formation_energy_eV_per_atom": -0.854, "energy_above_hull_meV_per_atom": 58, "cohesive_energy_eV_per_atom": 2.85, "band_gap_eV": 1.04, "gap_is_direct": true, "least_direct_gap_eV": 1.04, "density_g_per_cm3": 4.59, "volume_Å3_per_atom": 30.52, "magnetic_order": "none", "formation_energy_with_spin_orbit_eV_per_atom": -0.845, "band_gap_with_spin_orbit_eV": 1.01, "least_direct_gap_with_spin_orbit_eV": 1.01, "dimensions_of_bonding": 3, "is_polar": false, "nearest_neighbours_Å": {"In–Cl": 2.78, "In–I": 3.37}, "neighbours": {"In1": "6 Cl (2 at 3.10 and 4 at 3.11 Å) and 2 In at 3.71 Å [InCl₆ octahedron, angles 78 to 102°]", "In2": "4 Cl (2 at 2.93 and 2 at 3.12 Å), 1 I at 3.68 Å and 3 In (2 at 3.68 and 1 at 3.71 Å)", "In3": "4 Cl (1 at 2.78, 1 at 3.26 and 2 at 3.36 Å), 2 I at 3.37 Å and 2 In at 3.39 Å", "I": "6 In (4 at 3.37 and 2 at 3.68 Å)", "Cl1": "6 In at 2.93 to 3.36 Å", "Cl2": "5 In (1 at 2.78, 2 at 3.11 and 2 at 3.12 Å)"}, "lowest_mixture_of_other_formulas": [{"formula": "In7Cl9", "space_group": "Pa-3", "share_of_atoms": 0.711, "formation_energy_eV_per_atom": -1.137, "structure_is_from": "the Materials Project"}, {"formula": "InI", "space_group": "Cmcm", "share_of_atoms": 0.2, "formation_energy_eV_per_atom": -0.522, "structure_is_from": "the Materials Project"}, {"formula": "In", "share_of_atoms": 0.089}], "energy_above_that_mixture_meV_per_atom": 58}, "notes_on_the_results": {"notes": ["DFT reaches this structure both by itself and after a learned potential has taken the relaxation's first steps. No distortion of lower symmetry was looked for, except any that an order of spins or orbitals brings, so the crystal may be unstable against one.", "The crystal's relaxation moved far from the starting structure.", "Through its 6 Cl, In1 shares edges with 8 In, and corners with 10 In (In–Cl–In 92 to 147°). Through its 1 I and 4 Cl, In2 shares edges with 8 In, and corners with 7 In (In–Cl/I–In 92 to 180°). Through its 2 I and 4 Cl, In3 shares edges with 12 In, and corners with 5 In (In–Cl/I–In 147 to 180°).", "No moments survive from a start with parallel spins.", "The band gap is direct, at the zone-boundary point k = (0, 0, 0.5). Here k is in the reciprocal axes of the conventional cell.", "At its size, the gap in r²SCAN+rVV10 is typically 20 to 40% too narrow, by our tests, and can be under half the real one."], "on_the_method": {"known_error": "On compounds with a large volume per atom in our tests, it missed measured formation enthalpies by 0.06 eV per atom and volumes by 1.7% on average. Its competing phases and elements may have used any of our builds. Put on one zero, their energies agreed within 0.13 meV per atom in nine of ten, but about one magnetic run in fifty ended in another state."}}, "run_times": {"relaxation_and_ground_state": ["The learned potential PET-MAD, first guess at the structure, which DFT may not use (10 atoms): 9 s on 4 vCPUs (Intel Xeon).", "r²SCAN+rVV10 single point, 3 runs (10 atoms): from 7 s (24 k-points) to 18 s (30 k-points, spin-polarised) on 4 vCPUs (Intel Xeon), summing to 43 s.", "r²SCAN+rVV10 relaxation, 3 runs (10 atoms): from 10 s (24 k-points, 9 steps) to 23 s (135 k-points, 7 steps) on 16 vCPUs (Intel Xeon), summing to 45 s.", "r²SCAN+rVV10 relaxation (10 atoms, 24 k-points, 7 steps): 23 s on 4 vCPUs (Intel Xeon).", "r²SCAN+rVV10 single point with band energies (10 atoms, 30 k-points, bands at 74 k-points): 7 s on 16 vCPUs (Intel Xeon).", "r²SCAN+rVV10 single point with band energies, 2 runs (10 atoms, 30 k-points): 12 s (bands at 24 k-points) and 12 s (bands at 11 k-points) on 4 vCPUs (Intel Xeon).", "r²SCAN+rVV10+SOC single point with band energies (10 atoms, 24 k-points, bands at 8 k-points): 8 s on 16 vCPUs (AMD EPYC).", "Together these used 23 vCPU-minutes."]}}